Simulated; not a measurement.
{"formula": "Pt3Ga2Sb", "space_group": "Cmcm", "property": "Bader charges", "method": {"name": "r²SCAN, with Bader's analysis of the density", "program": "our DFT code", "known_error": "In our tests on over 100 crystals, our DFT code's and VASP's mean charges of an element differed by 0.01 e in the median, and by about 0.3 e at most, in perchlorates, where our DFT code's match a calculation with all the electrons."}, "notes": ["A Bader charge is not an oxidation state: in a salt it's usually smaller, and in an alloy it also counts how the atoms share the space.", "Our own script averages the atoms' charges, and gives any maximum of the density on a bond between two like atoms of a non-metal or metalloid to those atoms.", "Electrons between the atoms, as in an electride, count as an atom's unless the density has a maximum there.", "The values leave out spin–orbit coupling."], "values": {"mean_charges_e": {"Pt": -0.79, "Ga": 0.8, "Sb": 0.78}, "mean_basin_volumes_Å3": {"Pt": 21.2, "Ga": 13.0, "Sb": 19.1}}, "structure": {"cell": {"a": 11.54, "b": 6.897, "c": 5.461}, "sites": [["Pt", "4a", 0, 0, 0], ["Pt", "8e", 0.321, 0, 0], ["Ga", "8g", 0.1646, 0.1754, 0.25], ["Sb", "4c", 0, 0.6691, 0.25]], "relaxed_in": "r²SCAN", "starting_structure": "a calculated one from the Alexandria database"}, "ground_state": {"method": "r²SCAN", "program": "our DFT code", "energy_above_hull_meV_per_atom": 24, "magnetic_order": "none"}, "run_times": {"this_property": ["Our DFT code, r²SCAN single point with Bader charges (12 atoms, 420 k-points): 14 s on 16 vCPUs (AMD EPYC)."]}}